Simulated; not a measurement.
{"formula": "Sc3Ag2Zn", "space_group": "P4/mmm", "property": "relaxed structure and formation energy", "method": {"name": "r²SCAN", "program": "dft", "known_error": "On alloys and other crystals with few anions or none in our tests, it missed measured formation enthalpies by 0.05 eV per atom and volumes by 1.5% on average. Its competing phases and elements may have used any of our builds. Put on one zero, their energies agreed within 0.13 meV per atom in nine of ten, but about one magnetic run in fifty ended in another state."}, "notes": ["A learned potential took the relaxation's first steps, and DFT finished it. No distortion of lower symmetry was looked for, except any that an order of spins or orbitals brings, so the crystal may be unstable against one.", "The hull is built from a list of measured and predicted phases of these elements, in the same method. Most of those were relaxed by a learned potential and then loosely by DFT, which in a few left the potential's cell as it was.", "In our tests the cohesive energies of 22 transition metals missed by 0.4 eV per atom on average, and a compound carries its elements' errors in proportion.", "The states at the Fermi level are averaged over about 0.1 eV.", "A label such as Sc1 counts that element's sites, in the structure's order.", "The formation energy is relative to hcp Sc (ferromagnetic in r²SCAN, unlike the real metal; the moments lower that metal by about 40 meV per Sc atom), fcc Ag and hcp Zn.", "Our list of phases has no other structure of this formula, so none was compared."], "values": {"formation_energy_eV_per_atom": -0.315, "energy_above_hull_meV_per_atom": 0, "cohesive_energy_eV_per_atom": 3.53, "band_gap_eV": 0.0, "states_at_fermi_level_per_eV_per_atom": 0.69, "unenhanced_sommerfeld_coefficient_mJ_per_K2_per_mol_of_atoms": 1.64, "density_g_per_cm3": 5.93, "volume_Å3_per_atom": 19.43, "magnetic_order": "none", "dimensions_of_bonding": 3, "is_polar": false, "nearest_neighbours_Å": {"Sc–Zn": 2.89, "Sc–Ag": 2.94}, "neighbours": {"Sc1": "8 Ag at 2.97 Å and 6 Sc (4 at 3.38 and 2 at 3.46 Å)", "Sc2": "4 Zn at 2.89 Å, 4 Ag at 2.94 Å and 6 Sc (1 at 3.26, 4 at 3.38 and 1 at 3.46 Å)", "Ag": "8 Sc (4 at 2.94 and 4 at 2.97 Å), 1 Zn at 3.34 Å and 4 Ag at 3.38 Å", "Zn": "8 Sc at 2.89 Å and 2 Ag at 3.34 Å"}, "shortest_distances_of_other_pairs_Å": {"Zn–Zn": 3.38}, "lowest_mixture_of_other_formulas": [{"formula": "Sc4Ag3Zn", "space_group": "P4/mmm", "share_of_atoms": 0.8, "formation_energy_eV_per_atom": -0.303, "structure_is_from": "Alexandria"}, {"formula": "Sc3AgZn2", "space_group": "P4/mmm", "share_of_atoms": 0.2, "formation_energy_eV_per_atom": -0.363, "structure_is_from": "Alexandria"}], "energy_above_that_mixture_meV_per_atom": 0}, "structure": {"cell": {"a": 3.385, "c": 10.175}, "sites": [["Sc", "1a", 0, 0, 0], ["Sc", "2g", 0, 0, 0.3399], ["Ag", "2h", 0.5, 0.5, 0.172], ["Zn", "1d", 0.5, 0.5, 0.5]], "relaxed_in": "r²SCAN", "before_relaxation": {"source": "a calculated one from the Alexandria database", "space_group": "P4/mmm", "cell": {"a": 3.405, "c": 10.218}, "sites": [["Sc", "1a", 0, 0, 0], ["Sc", "2g", 0, 0, 0.3406], ["Ag", "2h", 0.5, 0.5, 0.1714], ["Zn", "1d", 0.5, 0.5, 0.5]]}}, "notes_on_the_results": {"notes": ["The relaxed crystal is itself among the listed phases, one from Alexandria.", "No lower state came from starting with parallel or opposed spins."]}, "run_times": {"relaxation_and_ground_state": ["The learned potential PET-MAD, first guess at the structure, which DFT may not use (6 atoms): 14 s on 4 vCPUs (AMD EPYC).", "r²SCAN single point, 12 runs: from 7 s (6 atoms, 288 k-points, light settings) to 23 s (12 atoms, 144 k-points, spin-polarised, light settings) on 4 vCPUs (AMD EPYC), summing to 2.6 min.", "r²SCAN relaxation (6 atoms, 324 k-points, 5 steps): 13 s on 4 vCPUs (AMD EPYC).", "r²SCAN single point with band energies (6 atoms, 384 k-points, bands at 196 k-points): 12 s on 4 vCPUs (AMD EPYC).", "Together these used 13 vCPU-minutes."]}}